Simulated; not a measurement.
{"formula": "CsAsF6", "space_group": "R-3", "property": "effective masses", "method": {"name": "r²SCAN without spin–orbit coupling or phonons, as the bare bands' conductivity masses, averaged over each edge's carriers at 300 K", "program": "The DFT code and BoltzTraP2 26.3.1", "known_error": "We have no test on bands as narrow as its holes', whose masses depend strongly on the functional, and whose real carriers often hop as small polarons, while in our tests the electrons' masses of 12 semiconductors were 8% off HSE06's."}, "notes": ["A carrier's mass is the harmonic mean over directions.", "The distance to the next band is the least at one k-point, among the states within 0.1 eV of the edge.", "Values are capped at 50 mₑ. A heavier mass is only rough, and the interpolation's noise can make it far too light.", "Coordinates of k are in the reciprocal axes of the conventional cell.", "The remaining notes are on the crystal's structure and ground state.", "The gap of a halide in r²SCAN is typically 25 to 35% too narrow, by our tests."], "structure": {"cell": {"a": 7.707, "c": 7.913}, "sites": [["Cs", "3a", 0, 0, 0], ["As", "3b", 0, 0, 0.5], ["F", "18f", 0.0512, 0.204, 0.6279]], "relaxed_in": "r²SCAN", "starting_structure": "a calculated one from the Materials Project"}, "values": {"electron_mass_mₑ": 0.92, "electron_masses_by_direction_mₑ": {"in the ab plane": 0.87, "along c": 1.1}, "electron_density_of_states_mass_mₑ": 0.9, "effective_density_of_conduction_states_at_300_K_per_cm3": 2.1e+19, "conduction_bottom_at": "Γ", "distance_to_the_next_conduction_band_eV": 3.98, "hole_mass_mₑ": 48, "hole_masses_by_direction_mₑ": {"in the ab plane": 40, "along c": "over 50"}, "hole_density_of_states_mass_mₑ": 46, "effective_density_of_valence_states_at_300_K_per_cm3": 7.9e+21, "valence_top_at": "zone-boundary point k = (0.5, 0, 0.5)", "distance_to_the_next_valence_band_eV": 0.0}, "ground_state": {"method": "r²SCAN", "program": "dft", "energy_above_hull_meV_per_atom": 0, "magnetic_order": "none"}, "notes_on_the_results": {"notes": ["Holes, whose edge lies at the zone-boundary point k = (0.5, 0, 0.5): 39.9 mₑ in the ab plane and 79 along c, with a harmonic mean of 47.8. Their density-of-states mass, with all bands and valleys, is 46.2 mₑ. At the edge's own wavevector, the next band lies 0.06 eV lower. Among the states within 0.1 eV of the edge, that vertical distance falls to zero."]}, "run_times": {"this_property": ["r²SCAN single point with band energies, 3 runs (8 atoms, 81 k-points): from 7 s (bands at 68 k-points) to 10 s (bands at 133 k-points) on 4 vCPUs (AMD EPYC), summing to 25 s.", "r²SCAN single point with band energies, 2 runs (8 atoms, 81 k-points, bands at 320 k-points): 8 to 9 s each on 16 vCPUs (AMD EPYC).", "BoltzTraP2, band interpolation and Boltzmann transport (8 atoms, 4 bands, 239 irreducible k-points): 6 s on 4 vCPUs (Intel Xeon).", "Together these used 6.6 vCPU-minutes."]}}